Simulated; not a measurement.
{"formula": "AgMg2InSe4", "space_group": "I-42m", "property": "band gap under pressure", "method": {"name": "r²SCAN+rVV10, from cells of slightly less and more volume with the shape and atoms relaxed, at 0 K", "program": "dft", "known_error": "In our tests of r²SCAN on nine mostly stiff crystals without moments, the gap's dE/d ln V was on average 1.0 eV from the measured one and its dE/dP 7 meV per GPa, though a soft crystal's error per GPa can be many times that."}, "notes": ["The remaining notes are on the crystal's structure and ground state.", "r²SCAN+rVV10 puts Cu's and Ag's filled d levels too high, so such a compound's gap is typically 0.6 to 1.1 eV too narrow, and can close."], "structure": {"cell": {"a": 6.045, "c": 11.727}, "sites": [["Ag", "2a", 0, 0, 0], ["Mg", "4d", 0, 0.5, 0.25], ["In", "2b", 0, 0, 0.5], ["Se", "8i", 0.2457, 0.2457, 0.3709]], "relaxed_in": "r²SCAN+rVV10", "starting_structure": "a calculated one from the Alexandria database"}, "values": {"gap_slope_with_pressure_meV_per_GPa": 53.0, "gap_slope_with_log_volume_eV": -2.76, "least_direct_gap_slope_with_log_volume_eV": -2.76, "hydrostatic_bulk_modulus_GPa": 52.0}, "ground_state": {"method": "r²SCAN+rVV10", "program": "dft", "energy_above_hull_meV_per_atom": 17, "band_gap_eV": 1.69, "magnetic_order": "none"}, "notes_on_the_results": {"notes": ["With 2% less and more volume (steps of 0.02 in ln V), and the shape and atoms relaxed, the pressure changes by +1.08 and −1.00 GPa, which is a bulk modulus of 52.0 GPa. Each 1% of volume changes a by 0.30% and c by 0.41%.", "The r²SCAN+rVV10 gap changes by +55 meV when squeezed and by −55 meV when stretched, so dE/d ln V is −2.76 eV and dE/dP is 53.0 meV per GPa.", "The gap stays direct, so the least direct gap has nearly the same slope."]}, "run_times": {"this_property": ["r²SCAN+rVV10 relaxation in a fixed cell, 7 runs (8 atoms, 200 k-points): from 12 s (1 step) to 29 s (3 steps) on 16 vCPUs, summing to 2.2 min.", "r²SCAN+rVV10 single point with band energies, 3 runs (8 atoms, 75 k-points, bands at 37 k-points): 17 to 18 s each on 4 vCPUs (AMD EPYC), summing to 52 s.", "Together these used 39 vCPU-minutes."]}}